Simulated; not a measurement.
{"formula": "ZrFe2SiP", "space_group": "I4mm", "property": "magnetic ordering temperature, exchange couplings and magnons", "method": {"name": "r²SCAN linear response, with a classical Monte Carlo", "program": "The DFT code and UppASD 6.0.2"}, "notes": ["The spins are turned slightly, with all the electrons free to relax, and the energy is mapped on E = −Σ J e·e over pairs of unit vectors, so a positive J favours parallel spins.", "The Curie–Weiss temperature is much rougher than an ordering temperature, and can have the wrong sign where couplings compete.", "A coupling's neighbours are the number of such pairs that an atom of its first site has, on average.", "The remaining notes are on the crystal's structure and ground state.", "r²SCAN puts the magnetic metals Cr, Fe and Co too low in energy beside many of their compounds, so one that has been made can seem unstable, most of all where that element is among its competing phases."], "caution": "Some of these results are doubtful; see the notes after them.", "values": {"neel_temperature_K": 228, "mean_field_temperature_K": 376, "curie_weiss_temperature_K": -315, "model_keeps_the_order": true, "magnon_bandwidth_meV": 333, "mean_spins_with_what_they_induce_μB": {"Fe": 0.75}, "chief_couplings": [{"pair": "Fe–Fe", "distance_Å": 2.67, "neighbours": 4, "spins": "opposed", "J_meV": -27.5}, {"pair": "Fe–Fe", "distance_Å": 3.78, "neighbours": 4, "spins": "parallel", "J_meV": -3.9}, {"pair": "Fe–Fe", "distance_Å": 4.6, "neighbours": 2, "spins": "parallel", "J_meV": -1.4}, {"pair": "Fe–Fe", "distance_Å": 5.32, "neighbours": 8, "spins": "opposed", "J_meV": 1.3}, {"pair": "Fe–Fe", "distance_Å": 5.35, "neighbours": 4, "spins": "parallel", "J_meV": -3.6}, {"pair": "Fe–Fe", "distance_Å": 5.96, "neighbours": 4, "spins": "parallel", "J_meV": 3.4}, {"pair": "Fe–Fe", "distance_Å": 5.96, "neighbours": 4, "spins": "parallel", "J_meV": 1.8}, {"pair": "Fe–Fe", "distance_Å": 5.98, "neighbours": 8, "spins": "opposed", "J_meV": -1.3}]}, "structure": {"cell": {"a": 3.78, "c": 9.203}, "sites": [["Zr", "2a", 0, 0, 0], ["Fe", "4b", 0, 0.5, 0.2457], ["Si", "2a", 0, 0, 0.3739], ["P", "2a", 0, 0, 0.6293]], "relaxed_in": "r²SCAN", "starting_structure": "a calculated one from the Open Quantum Materials Database"}, "ground_state": {"method": "r²SCAN", "program": "dft", "energy_above_hull_meV_per_atom": 79, "magnetic_order": "antiferromagnetic", "kind_of_order_is_decided_in_this_method": null}, "notes_on_the_results": {"notes": ["In this calculation it is a metal.", "All of one atom's couplings add up to: Fe +97.2 meV. In such a sum each counts as positive where it favours this order. The model fades them out between 12 and 24 Å, and each sum is of the faded ones, though the chief couplings are given whole. In the model, parallel spins lie 89 meV per spin above this order, with the structure held.", "In the model this order is stable against every small turn, so no spiral, canting or other order lies lower.", "Moments this small change their size as they turn, which the model leaves out, so the temperatures may be wrong by a factor of two or more. Couplings that oppose this order cancel 45% of those that favour it. The Monte Carlo's figure is sensitive to errors in that share.", "The magnons are from linear spin-wave theory without anisotropy, and long waves travel at 83 km/s. But the long waves depend too much on distant couplings for that to be given as a value. The higher magnons would be broadened by the electrons' spin flips. The model holds these small moments at a fixed size, so its magnons may be far off.", "The response is on a k-mesh of 1,014 points, with a smearing of 0.1 eV.", "A metal's distant couplings converge slowly. In our test on 142 metals of up to 16 atoms, by the force theorem, a k-mesh 1.5 times as fine, with the couplings faded out by 36 Å, changed the mean-field temperature by a median 1%. It changed those stiffnesses and magnon speeds that we would give as values by a median 3%, and one in ten by over 14%, and it reversed the order's stability against small turns in 9 of the metals.", "The remaining notes are on the crystal's structure and ground state.", "Whether the kind of order is decided isn't given, since it didn't pass our checks.", "DFT often gives a metal weak moments that the real one lacks, so this one's may not be real."]}, "run_times": {"this_property": ["r²SCAN single point (10 atoms, 100 k-points, spin-polarised, light settings): 11 s on 4 vCPUs (AMD EPYC).", "r²SCAN single point with exchange couplings (10 atoms, 1,014 k-points, spin-polarised): 13 min on 8 vCPUs (Intel Xeon).", "UppASD, classical Heisenberg Monte Carlo temperature scan with the model's ground state and spin waves (4 spins and 3,540 couplings per cell, supercells of some thousands of spins): 5.5 min on 4 vCPUs (AMD EPYC).", "Together these used 2.2 vCPU-hours."]}}